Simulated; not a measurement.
{"formula": "C12H16N2O3", "space_group": "P-1", "property": "band gap", "method": {"name": "HSE06, without phonons or spin–orbit coupling, but for the values that name the coupling", "program": "dft", "known_error": "In our tests on crystals of molecules or rare-gas atoms, HSE06's gap was 2 to 4.6 eV narrower than our G₀W₀'s and 3.8 narrower than one measured band gap, though 0.3 above one edge of absorption."}, "notes": ["Coordinates of k are in the reciprocal axes of the conventional cell."], "values": {"band_gap_eV": 5.41, "gap_type": "indirect", "valence_top_at": "zone-boundary point k = (0.5, 0, 0.5)", "conduction_bottom_at": "zone-boundary point k = (0, 0.5, 0.5)", "least_direct_gap_eV": 5.52, "least_direct_gap_at": "zone-boundary point k = (0.5, 0, 0.5)", "band_gap_with_spin_orbit_eV": 5.41}, "structure": {"cell": {"a": 5.313, "b": 9.502, "c": 12.146, "alpha": 72.63, "beta": 79.25, "gamma": 76.16}, "sites": [["C", "2i", -0.0094, 0.2006, 0.0577], ["C", "2i", 0.0395, 0.2029, 0.941], ["C", "2i", 0.0495, 0.2771, 0.2284], ["C", "2i", 0.1228, 0.4039, 0.3649], ["C", "2i", 0.1079, 0.8033, 0.3323], ["C", "2i", 0.1224, 0.2784, 0.1018], ["C", "2i", 0.2198, 0.2838, 0.8667], ["C", "2i", 0.2528, 0.8808, 0.3866], ["C", "2i", 0.3042, 0.3578, 0.0277], ["C", "2i", 0.2906, 0.0334, 0.3082], ["C", "2i", 0.3526, 0.3607, 0.9105], ["C", "2i", 0.4548, 0.1072, 0.3542], ["H", "2i", 0.0656, 0.8578, 0.0916], ["H", "2i", 0.0625, 0.1191, 0.7039], ["H", "2i", 0.1529, 0.8605, 0.8848], ["H", "2i", 0.1462, 0.6569, 0.7588], ["H", "2i", 0.0413, 0.7074, 0.3959], ["H", "2i", 0.1478, 0.895, 0.4705], ["H", "2i", 0.2338, 0.7629, 0.2616], ["H", "2i", 0.242, 0.4679, 0.4886], ["H", "2i", 0.2546, 0.2887, 0.7749], ["H", "2i", 0.4081, 0.4168, 0.0623], ["H", "2i", 0.3434, 0.9524, 0.6434], ["H", "2i", 0.3801, 0.0238, 0.2206], ["H", "2i", 0.3676, 0.1202, 0.4407], ["H", "2i", 0.445, 0.8111, 0.4044], ["H", "2i", 0.4959, 0.4226, 0.8534], ["H", "2i", 0.4967, 0.394, 0.3941], ["O", "2i", 0.0367, 0.1288, 0.3001], ["O", "2i", 0.1157, 0.5536, 0.6114], ["O", "2i", 0.4726, 0.2542, 0.2763], ["N", "2i", 0.2185, 0.3432, 0.27], ["N", "2i", 0.3039, 0.4164, 0.4228]], "relaxed_in": "r²SCAN+rVV10", "starting_structure": "a measured one from the Crystallography Open Database"}, "ground_state": {"method": "r²SCAN+rVV10", "program": "dft", "energy_above_hull_meV_per_atom": 212, "band_gap_eV": 4.63, "magnetic_order": "none"}, "notes_on_the_results": {"notes": ["Spin–orbit coupling doesn't change the gap in r²SCAN on this structure, and so is taken not to change HSE06's.", "The remaining notes are on the crystal's structure and ground state.", "Its volume ends 8% smaller than in the measured structure from which it began. The calculation leaves out thermal and zero-point expansion."]}, "run_times": {"this_property": ["HSE06 single point with band energies (66 atoms, 12 k-points, bands at 5 k-points): 44 s on 32 vCPUs (Intel Xeon).", "r²SCAN single point, 2 runs (66 atoms): 14 s (24 k-points) and 33 s (80 k-points) on 16 vCPUs (Intel Xeon).", "r²SCAN single point with band energies, 2 runs (66 atoms, 24 k-points): 13 s (bands at 59 k-points) and 43 s (bands at 81 k-points) on 16 vCPUs.", "r²SCAN+SOC single point with band energies (66 atoms, 24 k-points, with a search for the band edges over many further k-points): 44 s on 16 vCPUs (Intel Xeon).", "Together these used 63 vCPU-minutes.", "Of these, the runs added for a study of the band edges with spin–orbit coupling (methods run: r²SCAN, r²SCAN+SOC) used 39 vCPU-minutes.", "A calculation may also rest on runs that weren't added for it."]}}